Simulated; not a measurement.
{"formula": "Fe3(HPO4)4·4H2O", "space_group": "P2_1/c", "property": "magnetic ground state among collinear orders", "method": {"name": "r²SCAN+U (U = 2.5 eV on Fe)", "program": "dft", "known_error": "On oxides and halides with a U in our tests, it told rightly whether a magnet has a net moment or is an antiferromagnet in 158 of 184, missed measured ordered moments by 0.3 μB on average, and gave an order to 10 of 11 that really have none. Its competing phases and elements may have used any of our builds. Put on one zero, their energies agreed within 0.13 meV per atom in nine of ten, but about one magnetic run in fifty ended in another state."}, "notes": ["The moments are spins alone, and a site's is that within a sphere whose radius is about 0.4 of its atom's shortest bond.", "A label such as Fe1 counts that element's sites, in the structure's order.", "In our tests on oxides, the gap in r²SCAN with a U missed measured ones by 0.5 eV on average, and was about as often too wide as too narrow."], "caution": "Some of these results are doubtful; see the notes after them.", "values": {"magnetic_order": "antiferromagnetic", "kind_of_order_is_decided_in_this_method": true, "net_moment_μB_per_formula_unit": 0.0, "site_moments_μB": {"Fe1": [3.5, -3.5], "Fe2": [4.03, -4.03], "O2": [0.06, -0.06], "O3": [0.06, -0.06], "O4": [0.08, -0.08], "O6": [0.06, -0.06], "O8": [0.03, -0.03], "O10": [0.06, -0.06]}, "list_of_orders": [{"order": "the ground state's order (spins opposed in none of the Fe1–Fe2 pairs at 4.84 Å, all of the Fe1–Fe1 pairs at 5.12 Å and none of the Fe1–Fe2 pairs at 5.21 Å)", "energy_meV_per_magnetic_atom": -5.2}, {"order": "spins opposed in none of the Fe1–Fe2 pairs at 4.84 Å, all of the Fe1–Fe1 pairs at 5.12 Å and all of the Fe1–Fe2 pairs at 5.21 Å", "energy_meV_per_magnetic_atom": -4.0}, {"order": "spins opposed in all of the Fe1–Fe2 pairs at 4.84 Å, none of the Fe1–Fe1 pairs at 5.12 Å and none of the Fe1–Fe2 pairs at 5.21 Å", "energy_meV_per_magnetic_atom": -3.1}, {"order": "parallel spins", "energy_meV_per_magnetic_atom": 0}]}, "structure": {"cell": {"a": 5.122, "b": 16.538, "c": 9.945, "beta": 119.31}, "sites": [["Fe", "2a", 0, 0, 0], ["Fe", "4e", 0.1078, 0.1989, 0.3811], ["H", "4e", -0.0131, 0.6162, 0.6711], ["H", "4e", 0.1302, 0.0483, 0.7603], ["H", "4e", 0.3128, 0.4656, 1.0285], ["H", "4e", 0.3196, 0.2043, 0.6915], ["H", "4e", 0.4205, 0.5835, 0.4383], ["H", "4e", 0.4255, 0.7082, 0.8505], ["P", "4e", 0.265, 0.6922, 0.5044], ["P", "4e", 0.4658, 0.5745, 0.184], ["O", "4e", 0.0086, 0.0584, 0.8084], ["O", "4e", 0.0674, 0.7002, 0.5778], ["O", "4e", 0.1278, 0.73, 0.3438], ["O", "4e", 0.2123, 0.6356, 0.1235], ["O", "4e", 0.293, 0.597, 0.4881], ["O", "4e", 0.3086, 0.0957, 0.3695], ["O", "4e", 0.3282, 0.4882, 0.1232], ["O", "4e", 0.3748, 0.1857, 0.6155], ["O", "4e", 0.3849, 0.0661, 0.1401], ["O", "4e", 0.4219, 0.2256, 0.8908]], "relaxed_in": "r²SCAN+U (U = 2.5 eV on Fe)", "starting_structure": "a calculated one from the Materials Project"}, "ground_state": {"method": "r²SCAN+U", "program": "dft", "energy_above_hull_meV_per_atom": 5}, "notes_on_the_results": {"notes": ["By their coarse meshes of k-points, the list's energies can be several meV off.", "Spins are parallel out to 4.84 Å, and opposed in all of the Fe1–Fe1 pairs at 5.12 Å and in all of the Fe2–Fe2 pairs at 5.12 Å. The spins form alternating (100) layers, 4.5 Å apart.", "This is the lowest state found from 18 collinear starts. The list's distances and energies, per Fe, are from rougher runs with fewer k-points, on the structure relaxed from parallel spins. With the full k-points, and relaxed only where that promised a gain, this state lies 5.2 meV per Fe below parallel spins. Relaxing this order promised next to no gain, so its structure is the one to which the parallel start relaxed. The list leaves out further states, from −3.0 up.", "The electrons with a U may settle in several states, and this is the lowest that a search found in this cell."]}}